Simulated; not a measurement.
{"formula": "Sr2MgSi2O7", "space_group": "P2_1/c", "property": "effective masses", "method": {"name": "r²SCAN without spin–orbit coupling or phonons, as the bare bands' conductivity masses, averaged over each edge's carriers at 300 K", "program": "The DFT code and BoltzTraP2 26.3.1", "known_error": "We have no test on bands as narrow as its holes', whose masses depend strongly on the functional, and whose real carriers often hop as small polarons, while in our tests the electrons' masses of 12 semiconductors were 8% off HSE06's."}, "notes": ["A carrier's mass is the harmonic mean over directions.", "The distance to the next band is the least at one k-point, among the states within 0.1 eV of the edge.", "A density-of-states mass gives the effective density of states at 300 K, and can lie under the conductivity mass where a band isn't parabolic.", "The remaining notes are on the crystal's structure and ground state.", "The gap in r²SCAN is typically 20 to 30% too narrow, by our tests."], "caution": "The crystal's structure or ground state is in some doubt; see the notes after the results.", "structure": {"cell": {"a": 9.486, "b": 7.934, "c": 10.288, "beta": 122.86}, "sites": [["Sr", "4e", 0.0675, 0.0368, 0.2646], ["Sr", "4e", 0.4282, 0.732, 0.9547], ["Mg", "4e", 0.2768, 0.1148, 0.6606], ["Si", "4e", 0.1185, 0.7231, 0.0364], ["Si", "4e", 0.3499, 0.0353, 0.138], ["O", "4e", 0.062, 0.1935, 0.6243], ["O", "4e", 0.1234, 0.7251, 0.1954], ["O", "4e", 0.1845, 0.5878, 0.516], ["O", "4e", 0.2433, 0.5848, 0.0341], ["O", "4e", 0.3177, 0.2143, 0.0506], ["O", "4e", 0.3591, 0.0484, 0.2997], ["O", "4e", 0.486, 0.0501, 0.8467]], "relaxed_in": "r²SCAN", "starting_structure": "a calculated one from the Alexandria database"}, "values": {"electron_mass_mₑ": 0.46, "electron_masses_by_direction_mₑ": {"at 12° from [101]": 0.44, "along b": 0.45, "at 7° from [10−1]": 0.48}, "electron_density_of_states_mass_mₑ": 0.45, "effective_density_of_conduction_states_at_300_K_per_cm3": 7.6e+18, "conduction_bottom_at": "Γ", "distance_to_the_next_conduction_band_eV": 1.67, "hole_mass_mₑ": 5.9, "hole_masses_by_direction_mₑ": {"at 10° from c": 3.7, "along b": 5.6, "at 10° from the normal to the bc plane": 18}, "hole_density_of_states_mass_mₑ": 4.6, "effective_density_of_valence_states_at_300_K_per_cm3": 2.5e+20, "valence_top_at": "Γ", "distance_to_the_next_valence_band_eV": 0.01}, "ground_state": {"method": "r²SCAN", "program": "dft", "energy_above_hull_meV_per_atom": 23, "magnetic_order": "none"}, "notes_on_the_results": {"notes": ["The remaining notes are on the crystal's structure and ground state.", "The crystal lies 23 meV per atom above another structure of this formula, a measured one (COD 4317123) in space group P-42_1m."]}, "run_times": {"this_property": ["r²SCAN single point with band energies, 6 runs (48 atoms, 16 k-points): from 15 s (bands at 14 k-points) to 89 s (bands at 320 k-points) on 16 vCPUs (AMD EPYC), summing to 6.1 min.", "BoltzTraP2, band interpolation and Boltzmann transport (48 atoms, 15 bands, 373 irreducible k-points): 10 s on 4 vCPUs (Intel Xeon).", "Together these used 98 vCPU-minutes."]}}